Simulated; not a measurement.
{"fragment": "SiH3SiH2SiH2", "formula": "Si3H7", "covered_by": "CH2CHCH2*, 4 in the cell, or 3.4 a nm²", "face": "CoSi(100)", "about": "Part of a network of reactions for the thermal atomic layer deposition of CoSi on itself. The slab was cut from the crystal at rev-vdW-DF2's lattice (a = 4.419 Å), and is 7.5 Å thick, with its lowest 50% of atoms held and Co and Si outermost. In rev-vdW-DF2 it had the lowest surface energy, by only 1 to 3%, of 29 endings of 6 low-index faces that aren't polar, each in its smallest cell, at chemical potentials midway between those of the film's equilibria with its two neighbouring solids. In rev-vdW-DF2's tests of this slab with Cl, CO and an adatom, a finer k-mesh than the energies' moved an energy of adsorption by up to 0.008 eV (0.5%), a wider cell (where the site was the same) by 0.005 eV (0.3%), and more held layers by 0.01 eV (0.7%), where the percentages are of those energies' mean size. The clean slab has no moment in rev-vdW-DF2, but r²SCAN+rVV10 has a magnetic state that is 20 meV an atom lower, which isn't used.", "method": "Plane-wave PAW DFT in our DFT code. rev-vdW-DF2 made the structures and vibrations, from starts that learned potentials proposed, and r²SCAN+rVV10, optB88-vdW and RPBE are single points on those structures. optB88-vdW is close kin to rev-vdW-DF2, so their agreement shows little. RPBE has no dispersion, so it binds large fragments too weakly, to the slab and to each other. A star marks what is adsorbed. Energies are electronic, with no zero-point energy unless they say so. PET-MAD ran with D3 dispersion. The slab is Co48Si48, with its lowest 48 atoms held, in a cell of 1.17 nm² by 25 Å, with a dipole correction. Its k-mesh is 2×2 shifted for structures and 3×3 for energies, which are extrapolated from a Gaussian smearing of 0.2 eV. Each energy had a search for lower electronic states. rev-vdW-DF2's also tested for a magnet, and the other methods have spin only where it found one. In a bond or a structure the slab's atoms are marked (s) and the layer's (l), and z is from the slab's highest atom under the layer alone. Atoms count as bonded within 1.22 times the sum of their covalent radii plus 0.1 Å, and hollows of different stacking aren't told apart. Wavenumbers are with the slab held still, so by the reduced mass the stretch of a bond to one of its atoms is too low, by up to about half where that atom is much the lighter. The layer is held still too, so the stretch of a heavy atom's bond to one of its light atoms can be several times too low. The layer's copies are spectators, and whatever the equation names is added to them. Every structure has that same count, which stay whole on the slab but are arranged anew, and its energy is taken against the layer alone, as its own search arranged it, which needn't be the lowest way. What is added can squeeze the spectators into the rest of a small cell, which can cost more than on a wide face at this coverage. Only a metal atom that is added, bare or in a complex, may bond to spectators, and not if one of its ligands is their like. Any other bond to one counts as another species, and so as another step. Whether such a layer would form, or last at a process's temperature, isn't tested here.", "the_layer_alone_in_rev-vdW-DF2": {"copies_by_their_bonds": {"C to 1 Co (×2); C to 1 Si": 4}}, "known_errors": ["Against 9 binding energies of H, O and small molecules on Ru, Rh and Ir, derived from measurements, the mean absolute error was 0.33 eV (29% of the mean size) in rev-vdW-DF2, 0.49 (43%) in r²SCAN+rVV10, 0.33 (29%) in optB88-vdW and 0.29 (25%) in RPBE. In rev-vdW-DF2, all of them were too strong. RPBE's error is mostly that of NH₃ and two alkanes, which it binds too weakly or not at all. In rev-vdW-DF2, 7 differences between them of over 0.2 eV (0.61 on average) were 25% off, and 100% had the right sign. So rev-vdW-DF2 missed our pass mark (0.2 eV and 25%, with differences under 50% off and 85% right in sign). Trends between faces are barely tested. No measured case had a halogen, a precursor or a large ligand, or was on Mo or a compound.", "That check is of clean faces. Among spectators only two values were checked, water's binding among O on Ru and CO's barrier to burning among O on Rh (with 0.44 of a layer, against the measured 0.5), and the mean absolute error was 0.18 eV (20% of the mean size) in rev-vdW-DF2, 0.33 (37%) in r²SCAN+rVV10, 0.18 (21%) in optB88-vdW and 0.27 (30%) in RPBE. These are too few for a pass.", "A lower arrangement may exist. A fragment that is no step's reactant has seldom had such a start.", "Of 161 random states and tops on covered faces, a search twice as long from another seed found one lower by over 0.1 eV for 29 (18%), by 1.12 eV at most, and only a higher one for 25. It found one for 1 of the 2 that had none.", "In 14 random cases with no spin in the narrower cells, VASP's r²SCAN+rVV10 gave the saddles' heights over their two ends within 0.008 eV of this program's on average (1.0% of their mean size), and 0.04 eV at worst."], "search": "The learned potential PET-MAD relaxed 68 starts, and then 32 changes to the lowest. One more had DFT's state on the clean face, held while the spectators settled. Some were set aside, as it broke up (11 starts); it bonded to a spectator (4 starts); a spectator broke up (2 starts). Another learned potential relaxed the lowest again. DFT relaxed 5 of the proposed structures.", "reaction": "3 SiH4(g) → SiH3SiH2SiH2* + 2.5 H2(g)", "its_energy_eV": {"covered": {"rev-vdW-DF2": -1.25, "r²SCAN+rVV10": -1.64, "optB88-vdW": -0.89, "RPBE": 0.68, "range": "2.32 eV, 208% of their mean size (0.75 eV without RPBE)", "signs": "differ, but only by RPBE's"}, "clean": {"rev-vdW-DF2": -3.41, "r²SCAN+rVV10": -3.95, "optB88-vdW": -2.95, "RPBE": -2.03}}, "rise_from_the_clean_face_eV": {"rev-vdW-DF2": 2.15, "r²SCAN+rVV10": 2.31, "optB88-vdW": 2.06, "RPBE": 2.71, "range": "0.65 eV, 28% of their mean size (0.25 eV without RPBE)", "signs": "agree"}, "in_rev-vdW-DF2": {"bonded": "Si to 2 Co and 2 Si; H to 1 Co (×3); Si to 1 Co and 1 Si (×2)", "bonded_on_the_clean_face": "Si to 2 Co and 2 Si; H to 1 Co (×3); Si to 1 Co and 1 Si (×2)", "bonds_to_the_slab_Å": {"Si1–Co(s)": [2.25, 2.4], "Si1–Si(s)": [2.67, 2.77], "H3–Co(s)": [1.56], "Si4–Co(s)": [2.27], "Si4–Si(s)": [2.52], "H6–Co(s)": [1.53], "Si7–Co(s)": [2.31], "Si7–Si(s)": [2.45], "H8–Co(s)": [1.52]}, "own_bonds_Å": {"Si1–H2": 1.5, "Si1–H3": 1.73, "Si1–Si4": 2.33, "Si4–H5": 1.51, "Si4–H6": 1.75, "Si4–Si7": 2.54, "Si7–H8": 1.79, "Si7–H9": 1.5, "Si7–H10": 1.5}, "bader_charge_e": 0.02, "bader_charges_e": {"Si1": 1.18, "Si4": 0.97, "Si7": 1.51}, "work_function_eV": {"the_layer_alone": 4.07, "with_it": 4.27}, "wavenumbers_cm-1": "136 172 190 215 239 300 306 324 427 434 446 457 518 536 607 631 651 707 791 880 887 1018 1059 1716 1850 1855 2029 2070 2094 2120", "to_the_nearest_spectators_Å": ["H6–H(l) 2.10", "Si7–H(l) 2.94", "Si1–C(l) 3.19"], "structure_Å": "Si1 0.00 0.00 1.25; H2 -0.84 0.18 2.47; H3 0.03 -1.72 1.36; Si4 1.88 1.30 1.71; H5 2.42 1.28 3.12; H6 3.47 1.76 1.14; Si7 0.73 3.56 1.82; H8 -0.01 5.09 1.24; H9 1.97 4.19 2.39; H10 -0.23 3.35 2.96; Co(s) -0.75 0.75 -0.91; Si(s) 1.45 -0.19 -0.98; Si(s) -2.30 -0.85 -0.05; Co(s) -0.06 -1.72 -0.20; Si(s) 0.85 2.38 -0.32; Co(s) 2.99 1.42 -0.27; Co(s) -0.03 4.48 -0.15; H(l) 5.33 2.35 1.91; H(l) -2.13 4.16 2.16; C(l) -3.07 -0.74 1.72"}, "doubts": ["Some of these results are doubtful; see the notes after them."], "notes_on_the_results": {"doubts": ["In rev-vdW-DF2 1 of 3 starts of SiH3SiH2SiH2* on the clean face didn't stay as they were. The lowest of those became SiH3SiHSiH2* + H*, 0.14 eV above the given state, which may be short-lived."]}, "run_times": ["a search for a fragment's layers with the learned potential PET-MAD (176 atoms): 5,891 s on 16 vCPUs (AMD EPYC).", "anneals by molecular dynamics, and relaxations with a learned potential, and not DFT (128 atoms): 136 s on one shared H100.", "relaxations with a learned potential, and not DFT, 2 runs (128 to 138 atoms): 2 s each on one shared H100.", "rev-vdW-DF2 relaxation of a slab in our DFT code, 10 runs (128 to 138 atoms): 114 to 384 s each on 16 vCPUs (AMD EPYC, Intel Xeon).", "rev-vdW-DF2 single point on a slab in our DFT code, with a search for lower electronic states, 4 runs (128 to 138 atoms): 40 to 891 s each on 16 vCPUs (AMD EPYC, Intel Xeon).", "a search for a fragment's poses with the learned potential PET-MAD (106 atoms): 1,132 s on 16 vCPUs (AMD EPYC).", "a search for a fragment's poses among spectators with the learned potential PET-MAD (138 atoms): 683 s on 16 vCPUs (AMD EPYC).", "a search for spectators' places around a held fragment with the learned potential PET-MAD (138 atoms): 383 s on 16 vCPUs (Intel Xeon).", "r²SCAN+rVV10 single point on a slab in our DFT code, with a search for lower electronic states, 2 runs (128 to 138 atoms): 271 to 445 s each on 16 vCPUs (Intel Xeon).", "optB88-vdW single point on a slab in our DFT code, with a search for lower electronic states, 2 runs (128 to 138 atoms): 106 to 144 s each on 16 vCPUs (Intel Xeon).", "RPBE single point on a slab in our DFT code, with a search for lower electronic states, 2 runs (128 to 138 atoms): 50 to 55 s each on 16 vCPUs (AMD EPYC).", "rev-vdW-DF2 force constants of an adsorbate by finite differences in our DFT code, 2 runs (138 atoms): 536 to 762 s each on 16 vCPUs (AMD EPYC, Intel Xeon)."]}